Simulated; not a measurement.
{"material": "A free film of brookite (Pbca) TiO2 with (001) faces, 6 layers of cations thick, at its crystal's own lattice, with 5 × (H2O taken up) on each face of the cell", "series": ["A free film of brookite (Pbca) TiO2 with (001) faces, 6 layers of cations thick, at its crystal's own lattice, with both faces ended alike. What changes is the ending.", "A free film of brookite (Pbca) TiO2 with (001) faces, 6 layers of cations thick, at its crystal's own lattice, with n × (H2O taken up) on each face of the cell. What changes is the number n."], "method": "Plane-wave PAW DFT in VASP 6.6.1, with static nuclei and a 600 eV cutoff, on a neutral periodic film of Ti24O58H20 with 14 Å of vacuum and a dipole correction. It was cut from the crystal's r²SCAN+rVV10 structure (indexed on a cell of 9.167, 5.441 and 5.123 Å at 90.0°, 90.0° and 90.0°), with a face of 5.441 × 9.167 Å at 90.0°. Energies are on a 2×1 k-mesh that is shifted off Γ. Levels are on a 2×2 one with Γ, which can miss a band's edge, and so are HSE06's energies, as differences from r²SCAN+rVV10's. One-shot HSE06 is HSE06's energy and levels on r²SCAN+rVV10's orbitals, without self-consistency. There is no vibrational energy, substrate or electrode. The learned potential PET-MAD, with an electrostatic term of ours, relaxed 1332 arrangements of a face on 2 cuts of the crystal, with the inside held, and then 64 whole films. It also relaxed 3 starts made from the forms that like films take at another thickness or strain, in a smaller cell or in a like compound. With steps from PET-MAD, r²SCAN+rVV10 relaxed 5 structures, and this is the lowest that keeps the phase. The others ended +0.02, +0.26, +0.28 and +0.36 eV from it. No larger cell was searched, and no other phase unless this film or a like one fell into it. Every atom was free, with no symmetry. The other functionals' values are single points on that structure and on its crystal's. By our own marks, a film keeps its phase if at most a twentieth of its middle layers' bonds break, as few are new, and as vectors they lie within 0.35 Å of the crystal's on average. A bond that moves by over 1.2 Å counts as broken.", "known_errors": ["r²SCAN+rVV10's adsorption energies of water, with no vibrations, against 10 heats measured on oxides' powders: 39% off on average (our mark is 25%), and 10 are too large in size; the changes between them are 59% off (mark 50%), and 26 of 33 go the right way. This missed our marks.", "r²SCAN+rVV10's adsorption energies of water and ammonia, with no vibrations, against 6 from thermal desorption off single faces of TiO2 and MgO: 24% off on average (our mark is 25%), and 5 are too large in size; the changes between them are 40% off (mark 50%), and 6 of 6 go the right way. This met our marks.", "r²SCAN+rVV10's surface energies with water, against 7 measured on powders: 62% off on average (our mark is 25%), and 0 are too large in size; the changes between them are 92% off (mark 50%), and 13 of 17 go the right way. This missed our marks.", "The crystals' ionisation energies in HSE06, one-shot or self-consistent, against 9 from photoemission on oxides and GaN: 7% off on average (our mark is 10%), and 3 are too large in size; the changes between them are 71% off (mark 50%), and 24 of 27 go the right way. This missed our marks.", "A search with twice the effort, from another seed, found a lower form, by over 0.02 J/m², in 3 of 34 films with an ending or moved ions that keep their phase. The largest gain was 0.09 J/m², or 8% of their mean surface energy.", "The records give the forms so found, but a film with no such start may have missed as much.", "With hydrogen on the faces, the levels depend on which of several nearly tied arrangements is lowest. In 33 of our first 94 watered films with several forms, those within 0.1 eV of each other differed by over 0.5 eV in the vacuum's step, and by up to 1.9 eV, or 30% of an ionisation energy.", "In PBEsol, Quantum ESPRESSO's energies for each area differ from VASP's by 1.1% on average, in 82 of our bare films.", "On average over the 83 of our bare TiO2 films that had both, one-shot HSE06 differs from self-consistent HSE06 by 1.2% in the energy for each area, -0.04 eV (-0.4%) in the ionisation energy and +0.40 eV (+10.1%) in the gap.", "All these functionals put the anatase, brookite and α-PbO₂-type crystals under rutile, but calorimetry has the first two 27 and 7 meV per cation over it (Ranade et al., 2002), so comparisons of TiO2's phases are biased against rutile."], "doubts": ["Some of these results are doubtful; see the notes after them."], "thickness_at_the_crystal's_density_nm": 1.54, "r²SCAN+rVV10_phase": "Of the 72 bonds that its middle has as cut, it has broken 0, and it has made 0 new. As vectors they lie 0.04 Å from the crystal's. The coordination there is 5.7. So it keeps its phase.", "energies": {"about": "The film's energy over that of its crystal and the gases, for the area of its two faces, so it's their mean. The cell takes up 10 H2O, as free molecules at 0 K.", "surface_energy_J_per_m2": {"r²SCAN+rVV10": -0.507, "r²SCAN": -0.486, "PBEsol": -0.553, "LDA": -0.967, "one-shot HSE06": -0.319}, "the_compound's_usual_phase": "rutile (P4₂/mnm)", "the_film's_energy_over_that_phase's_crystal_and_the_gases_meV_per_cation": {"r²SCAN+rVV10": -147.2, "r²SCAN": -154.7, "PBEsol": -185.4, "LDA": -282.6, "one-shot HSE06": -125.4}, "its_own_crystal's_part_of_that_meV_per_cation": {"r²SCAN+rVV10": -15.8, "r²SCAN": -28.7, "PBEsol": -41.9, "LDA": -31.7, "one-shot HSE06": -42.7}, "coverage": "10.02 × (H2O taken up) per nm²", "energy_of_the_change_from_the_bare_film_eV": {"for": "each (H2O taken up)", "r²SCAN+rVV10": -1.133, "r²SCAN": -0.944, "PBEsol": -0.911, "LDA": -1.359, "one-shot HSE06": -0.691, "methods_agree_on_the_sign": "yes"}}, "r²SCAN+rVV10_stress": {"about": "The film's stress beyond its crystal's, as the mean of its two faces. It's positive where a face would shrink, and x is along the cell's first axis.", "surface_stress_N_per_m": {"xx": -1.24, "yy": -0.4, "xy": -0.33}}, "levels_eV": {"the_top's_vacuum_over_the_bottom's": {"r²SCAN+rVV10": 0.05, "r²SCAN": 0.05, "PBEsol": 0.04, "LDA": 0.04}, "about_the_edges": "Against the vacuum beside each face. The film's own edges are its last filled and first empty levels, wherever in the film they lie. The crystal's edges are those of the bulk, placed by the mean potential at the middle layers' cations, so they leave out surface states and confinement.", "the_film's_own_edges": {"r²SCAN+rVV10": {"top": {"ionisation_energy": 6.39, "electron_affinity": 3.57}, "bottom": {"ionisation_energy": 6.34, "electron_affinity": 3.52}, "gap": 2.82}, "one-shot HSE06": {"top": {"ionisation_energy": 7.09, "electron_affinity": 2.73}, "bottom": {"ionisation_energy": 7.04, "electron_affinity": 2.68}, "gap": 4.36}}, "the_crystal's_edges": {"r²SCAN+rVV10": {"top": {"ionisation_energy": 6.3, "electron_affinity": 3.58}, "bottom": {"ionisation_energy": 6.25, "electron_affinity": 3.53}, "gap": 2.72}, "one-shot HSE06": {"top": {"ionisation_energy": 6.99, "electron_affinity": 2.75}, "bottom": {"ionisation_energy": 6.94, "electron_affinity": 2.7}, "gap": 4.24}}, "change_in_the_crystal's_ionisation_energy_from_the_bare_film_as_the_faces'_mean": {"r²SCAN+rVV10": -2.55, "one-shot HSE06": -2.56, "methods_agree_on_the_sign": "yes"}}, "r²SCAN+rVV10_structure": {"about": "Coordinations are Hoppe's effective ones, with their weighted bond lengths. An anion's charge is Bader's, with its hydrogens'. A face's anions are those down to 1.2 Å under its outer layer of cations. As cut, each layer has cations at more than one height, and the spacings are between the layers' mean heights, not between single planes.", "space_group_within_0.05_A": "P1", "its_cut_leaves_two_like_faces": true, "the_crystal": {"coordination": 5.8, "bond_A": 1.943, "bader_charge_e": 2.35, "anions": ["16 O on 3 cations at 1.96 Å, -1.18 e"]}, "layers_of_cations_from_the_top": {"coordination": [5.4, 5.8, 5.8, 5.7, 5.8, 5.4], "bond_A": [1.93, 1.944, 1.942, 1.942, 1.944, 1.929], "bader_charge_e": [2.34, 2.35, 2.35, 2.35, 2.35, 2.34]}, "spacings_between_them_A": [2.596, 2.55, 2.561, 2.547, 2.601], "their_changes_from_the_crystal's_percent": [1.3, -0.4, 0.0, -0.6, 1.5], "each_face's_anions_and_any_foreign_ones_inside": {"top": ["2 O on 2 cations at 1.87 Å, -1.12 e", "4 O on 3 cations at 1.95 Å, -1.19 e", "2 OH on 1 cation at 1.89 Å, -0.61 e", "2 OH on 2 cations at 2.02 Å, -0.61 e", "1 OH2 on 0 cations, +0.01 e", "2 OH2 on 1 cation at 2.18 Å, +0.03 e"], "bottom": ["2 O on 2 cations at 1.86 Å, -1.11 e", "4 O on 3 cations at 1.95 Å, -1.19 e", "2 OH on 1 cation at 1.89 Å, -0.61 e", "2 OH on 2 cations at 2.02 Å, -0.61 e", "1 OH2 on 0 cations, +0.01 e", "2 OH2 on 1 cation at 2.20 Å, +0.03 e"]}, "cell_A": [[5.441, 0.0, 0.0], [0.0, 9.167, 0.0], [0.0, 0.0, 33.4]], "fractional_positions": {"H": "0.4137 0.7592 0.7904; 0.7108 0.2453 0.7746; 0.2192 0.2492 0.7740; 0.1692 0.5714 0.7607; 0.9739 0.4461 0.7484; 0.1106 0.9268 0.7482; 0.4858 0.0567 0.7464; 0.3435 0.7514 0.7455; 0.5696 0.9227 0.7213; 0.9865 0.6500 0.7091; 0.4826 0.3514 0.2920; 0.0755 0.0832 0.2795; 0.9774 0.9492 0.2560; 0.0831 0.4242 0.2531; 0.8668 0.2487 0.2529; 0.4810 0.5648 0.2523; 0.6745 0.4465 0.2369; 0.2130 0.7544 0.2270; 0.7192 0.7518 0.2266; 0.9507 0.2148 0.2096", "O": "0.2748 0.7450 0.7730; 0.3789 0.2570 0.7614; 0.8679 0.2454 0.7606; 0.6298 0.9963 0.7403; 0.1182 0.5018 0.7398; 0.1296 0.9913 0.7254; 0.6180 0.5137 0.7230; 0.8962 0.7298 0.6963; 0.3858 0.7722 0.6954; 0.1076 0.2682 0.6870; 0.6084 0.2308 0.6864; 0.8521 0.0111 0.6655; 0.3447 0.4877 0.6644; 0.8482 0.5082 0.6443; 0.3522 0.9933 0.6441; 0.6082 0.7293 0.6213; 0.1090 0.7723 0.6209; 0.8934 0.2290 0.6098; 0.3938 0.2696 0.6097; 0.1471 0.4907 0.5876; 0.6517 0.0087 0.5874; 0.6488 0.5096 0.5671; 0.1516 0.9897 0.5669; 0.8894 0.7304 0.5449; 0.3913 0.7690 0.5444; 0.6122 0.2308 0.5334; 0.1135 0.2693 0.5331; 0.8515 0.0096 0.5106; 0.3517 0.4905 0.5105; 0.3511 0.9902 0.4906; 0.8519 0.5095 0.4904; 0.1127 0.7690 0.4679; 0.6125 0.7303 0.4676; 0.8899 0.2307 0.4566; 0.3908 0.2692 0.4563; 0.6505 0.0092 0.4344; 0.1500 0.4896 0.4339; 0.1494 0.9911 0.4136; 0.6494 0.5089 0.4134; 0.8940 0.7307 0.3913; 0.3940 0.7715 0.3911; 0.6101 0.2271 0.3803; 0.1077 0.2700 0.3799; 0.8492 0.0066 0.3570; 0.3506 0.4912 0.3568; 0.8509 0.5142 0.3363; 0.3441 0.9913 0.3355; 0.1104 0.7675 0.3147; 0.6043 0.7286 0.3138; 0.8901 0.2317 0.3053; 0.3916 0.2724 0.3050; 0.6360 0.0069 0.2788; 0.1201 0.4882 0.2757; 0.1268 0.0065 0.2607; 0.6168 0.5002 0.2602; 0.8751 0.7468 0.2407; 0.3746 0.7591 0.2393; 0.8897 0.2925 0.2262", "Ti": "0.4078 0.3686 0.7137; 0.8965 0.1428 0.7123; 0.5851 0.6306 0.6755; 0.1112 0.8732 0.6702; 0.0968 0.3773 0.6361; 0.6041 0.1275 0.6351; 0.8939 0.6295 0.5954; 0.4084 0.8660 0.5942; 0.4038 0.3701 0.5602; 0.9106 0.1292 0.5598; 0.0938 0.8702 0.5181; 0.5984 0.6273 0.5174; 0.5941 0.1294 0.4838; 0.0982 0.3730 0.4829; 0.4059 0.8703 0.4416; 0.9086 0.6296 0.4404; 0.8950 0.1306 0.4070; 0.4065 0.3650 0.4054; 0.1049 0.8754 0.3658; 0.5956 0.6239 0.3654; 0.0857 0.3648 0.3295; 0.6152 0.1202 0.3262; 0.8975 0.6452 0.2896; 0.4070 0.8705 0.2868"}}, "notes_on_the_results": {"doubts": ["It lies on another cut of the crystal than the one that breaks the fewest bonds, on which it ended higher or left its phase. Like films may lie on either cut, and a difference between them can be mainly due to that.", "Some of its molecules are on no cation, and can turn at little cost, so its levels and the vacuum's step are those of just one of many nearly tied arrangements."]}, "run_times": ["a crystal's r²SCAN+rVV10 relaxation in VASP, with steps from PET-MAD (24 atoms): 976 s on 16 vCPUs (Intel Xeon).", "a search of the faces with the learned potential PET-MAD, 7 runs (72 to 102 atoms): 166 to 1,486 s each on 16 vCPUs (AMD EPYC, Intel Xeon).", "a film's r²SCAN+rVV10 relaxation in VASP, with steps from PET-MAD, 5 runs (72 atoms): 1,091 to 1,334 s each on 16 vCPUs (AMD EPYC).", "a film's r²SCAN+rVV10 relaxation in VASP, with steps from PET-MAD, 8 runs (102 atoms): 696 to 2,329 s each on 32 vCPUs (AMD EPYC, Intel Xeon).", "relaxations with the learned potential PET-MAD, 7 runs (72 to 102 atoms): 18 to 131 s each on 8 vCPUs (AMD EPYC, Intel Xeon).", "a film's single points in VASP, in r²SCAN+rVV10, r²SCAN, PBEsol and the LDA, with Bader's charges by critic2 (102 atoms): 2,695 s on 32 vCPUs (AMD EPYC).", "a film's one-shot HSE06 single point in VASP, after one in r²SCAN+rVV10, 2 runs (72 to 102 atoms): 1,292 to 2,537 s each on 32 vCPUs (Intel Xeon).", "a crystal's single points in VASP, in r²SCAN+rVV10, r²SCAN, PBEsol and the LDA, with Bader's charges by critic2, 2 runs (6 to 24 atoms): 170 to 580 s each on 8 vCPUs (AMD EPYC).", "a crystal's one-shot HSE06 single point in VASP, after one in r²SCAN+rVV10, 2 runs (24 atoms): 318 to 511 s each on 16 vCPUs (AMD EPYC).", "a crystal's single points in VASP, in r²SCAN+rVV10, r²SCAN, PBEsol and the LDA, with Bader's charges by critic2 (24 atoms): 640 s on 16 vCPUs (AMD EPYC).", "a crystal's r²SCAN+rVV10 relaxation in VASP, with steps from PET-MAD (6 atoms): 218 s on 8 vCPUs (AMD EPYC).", "a crystal's one-shot HSE06 single point in VASP, after one in r²SCAN+rVV10 (6 atoms): 351 s on 8 vCPUs (AMD EPYC).", "a film's single points in VASP, in r²SCAN+rVV10, r²SCAN, PBEsol and the LDA, with Bader's charges by critic2 (72 atoms): 2,976 s on 16 vCPUs (AMD EPYC).", "a molecule's r²SCAN+rVV10 relaxation in VASP, and its single points in the other functionals (3 atoms): 457 s on 16 vCPUs (AMD EPYC)."]}